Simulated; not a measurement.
{"formula": "La3MnSi2", "space_group": "Pnma", "property": "relaxed structure and formation energy", "method": {"name": "r²SCAN", "program": "dft", "known_error": "On magnetic metals in our tests, it missed measured formation enthalpies by 0.08 eV per atom and volumes by 2% on average. Its competing phases and elements may have used any of our builds. Put on one zero, their energies agreed within 0.13 meV per atom in nine of ten, but about one magnetic run in fifty ended in another state."}, "notes": ["A learned potential took the relaxation's first steps, and DFT finished it. No distortion of lower symmetry was looked for, except any that an order of spins or orbitals brings, so the crystal may be unstable against one.", "The hull is built from a list of measured and predicted phases of these elements, in the same method. Most of those were relaxed by a learned potential and then loosely by DFT, which in a few left the potential's cell as it was.", "In our tests the cohesive energies of 22 transition metals missed by 0.4 eV per atom on average, and a compound carries its elements' errors in proportion.", "The states at the Fermi level are averaged over about 0.1 eV.", "A label such as La1 counts that element's sites, in the structure's order.", "The formation energy is relative to double hcp La, antiferromagnetic δ-Mn (lower in r²SCAN than its usual form) and diamond Si.", "Our list of phases has no other structure of this formula, so none was compared.", "r²SCAN can give a metal moments that are too large, or that the real one lacks, and can choose the wrong order."], "values": {"formation_energy_eV_per_atom": -0.597, "energy_above_hull_meV_per_atom": 9, "cohesive_energy_eV_per_atom": 4.66, "band_gap_eV": 0.0, "states_at_fermi_level_per_eV_per_atom": 0.49, "unenhanced_sommerfeld_coefficient_mJ_per_K2_per_mol_of_atoms": 1.15, "density_g_per_cm3": 5.38, "volume_Å3_per_atom": 27.13, "magnetic_order": "ferromagnetic", "kind_of_order_is_decided_in_this_method": true, "net_moment_μB_per_formula_unit": 2.18, "dimensions_of_bonding": 3, "is_polar": false, "nearest_neighbours_Å": {"Mn–Si": 2.55, "La–Mn": 3.1, "La–Si": 3.12}, "neighbours": {"La1": "1 Mn at 3.14 Å, 5 Si (2 at 3.20, 2 at 3.28 and 1 at 3.36 Å) and 5 La (2 at 3.86 and 3 at 3.98 Å)", "La2": "2 Mn at 3.10 Å, 5 Si (2 at 3.15, 2 at 3.20 and 1 at 4.02 Å) and 5 La (2 at 3.80, 1 at 3.84 and 2 at 3.98 Å)", "La3": "5 Si (1 at 3.12, 2 at 3.26 and 2 at 3.29 Å), 3 Mn (1 at 3.20 and 2 at 3.23 Å) and 6 La at 3.80 to 3.98 Å", "Mn": "3 Si at 2.55 Å and 6 La at 3.10 to 3.23 Å", "Si1": "1 Mn at 2.55 Å and 8 La (7 at 3.15 to 3.36 and 1 at 4.02 Å)", "Si2": "2 Mn at 2.55 Å (119° apart) and 7 La at 3.12 to 3.29 Å"}, "lowest_mixture_of_other_formulas": [{"formula": "La5Si3", "space_group": "I4/mcm", "share_of_atoms": 0.615, "formation_energy_eV_per_atom": -0.676, "structure_is_from": "the Materials Project"}, {"formula": "LaMnSi", "space_group": "P4/nmm", "share_of_atoms": 0.308, "formation_energy_eV_per_atom": -0.609, "structure_is_from": "the Materials Project"}, {"formula": "LaMn5", "space_group": "Amm2", "share_of_atoms": 0.077, "formation_energy_eV_per_atom": -0.022, "structure_is_by_analogy": true}], "energy_above_that_mixture_meV_per_atom": 9}, "structure": {"cell": {"a": 12.168, "b": 4.398, "c": 12.166}, "sites": [["La", "4c", 0.059, 0.25, 0.1161], ["La", "4c", 0.2, 0.25, 0.7993], ["La", "4c", 0.3812, 0.25, 0.0581], ["Mn", "4c", 0.132, 0.25, 0.3636], ["Si", "4c", 0.3023, 0.25, 0.4851], ["Si", "4c", 0.4627, 0.25, 0.8148]], "relaxed_in": "r²SCAN", "before_relaxation": {"source": "a guess, made by putting other elements into a known structure and scaling its cell", "space_group": "Pnma", "cell": {"a": 12.209, "b": 4.322, "c": 11.862}, "sites": [["La", "4c", 0.0571, 0.25, 0.126], ["La", "4c", 0.2174, 0.25, 0.7996], ["La", "4c", 0.384, 0.25, 0.0566], ["Mn", "4c", 0.131, 0.25, 0.3627], ["Si", "4c", 0.2972, 0.25, 0.4905], ["Si", "4c", 0.4678, 0.25, 0.8162]]}}, "run_times": {"relaxation_and_ground_state": ["The learned potential PET-OMat, first guess at the structure, which DFT may not use (24 atoms): 20 s on 4 vCPUs (AMD EPYC).", "r²SCAN single point (24 atoms, 20 k-points, spin-polarised): 80 s on 4 vCPUs (Intel Xeon).", "r²SCAN single point, 16 runs (spin-polarised): from 16 s (24 atoms, 48 k-points, light settings) to 2.9 min (24 atoms, 144 k-points) on 16 vCPUs, summing to 15 min.", "r²SCAN relaxation, 4 runs (spin-polarised): from 2.5 min (24 atoms, 84 k-points, 7 steps) to 5.4 min (48 atoms, 40 k-points, 5 steps) on 16 vCPUs, summing to 17 min.", "r²SCAN single point with band energies (24 atoms, 144 k-points, bands at 74 k-points, spin-polarised): 87 s on 16 vCPUs (AMD EPYC).", "Together these used 8.9 vCPU-hours."]}}